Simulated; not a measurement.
{"formula": "ZnSiP2", "space_group": "I-42d", "property": "point defect", "of": {"defect": "P vacancy"}, "method": {"name": "r²SCAN supercell at one k-point, searched from several starting structures in PBEsol, corrected for its size, and set against HSE06's band edges", "program": "VASP 6.6.1, with our DFT code for the band edges and the permittivity, and pydefect 0.10.1 for the correction", "known_error": "Seven anion vacancies' levels were 0.6 eV from measured ones on average; formation energies were 0.5 eV off for Schottky and Frenkel pairs, nearly all in halides, and a like calculation of neutral oxygen vacancies was 0.8 eV off."}, "notes": ["Charges from +3 to −3 were calculated, in a supercell of 48 atoms whose images lie 10.0 Å apart. There, at one mean-value k-point, away from Γ, VASP relaxed 22 defect structures with PBEsol, and then, with r²SCAN, the best at each charge that the defect held. A relaxation stops, often at its first step in the second functional, once it is predicted to gain under 4 meV more in the first or 8 meV in the second, and that gain is counted. One that runs out of steps may have up to 50 meV left. The size correction (after Kumagai and Oba) uses a static permittivity of 11.2 to 11.3 by axis.", "The remaining notes are on the crystal's structure and ground state.", "The gap in r²SCAN is typically 20 to 30% too narrow, by our tests."], "caution": "Some of these results are doubtful; see the notes after them.", "structure": {"cell": {"a": 5.378, "c": 10.466}, "sites": [["Zn", "4a", 0, 0, 0], ["Si", "4b", 0, 0, 0.5], ["P", "8d", 0.2668, 0.25, 0.125]], "relaxed_in": "r²SCAN", "starting_structure": "a calculated one from the Open Quantum Materials Database"}, "values": {"host_band_gap_eV": 1.99, "stable_charges": [1, 0, -1], "transition_levels": [{"charges": "+1/0", "above_valence_band_eV": 0.97, "below_conduction_band_eV": 1.02}, {"charges": "0/-1", "above_valence_band_eV": 1.28, "below_conduction_band_eV": 0.71}], "formation_energy_with_fermi_level_at_valence_band_top_eV": {"+3": 1.76, "+2": 1.67, "+1": 1.56, "0": 2.52, "-1": 3.8, "-2": 5.91, "-3": 8.27}, "formation_energy_with_fermi_level_in_mid_gap_eV": 2.52, "growth_for_these_energies": {"favours_the_defect": "most", "chemical_potentials_from_elements_at_0_K_eV": {"P": -0.81}, "in_equilibrium_with": ["elemental Si", "elemental Zn"]}, "opposite_growth": {"chemical_potentials_from_elements_at_0_K_eV": {"P": 0.0}, "in_equilibrium_with": ["elemental P"], "adds_to_formation_energy_eV": 0.81}, "unpaired_electrons": {"+1": 0, "0": 1, "-1": 0}, "capture_of_a_carrier": {"charge_before": 1, "captures": "electron", "zero_phonon_line_eV": 1.02, "relaxation_energy_eV": 0.23, "mean_phonon_energy_meV": 32, "huang_rhys_factor": 7.2, "classical_barrier_to_nonradiative_capture_eV": 0.66, "emission_peak_if_radiative_eV": 0.79, "emission_width_at_300_K_eV": 0.28}}, "ground_state": {"method": "r²SCAN", "program": "our DFT code", "energy_above_hull_meV_per_atom": 0, "magnetic_order": "none"}, "notes_on_the_results": {"notes": ["Aligned by the mean electrostatic potential, HSE06's valence-band top lies 0.33 eV below r²SCAN's, and its conduction-band bottom 0.10 eV above r²SCAN's, whose gap is 1.57 eV with the supercell's settings. Unless it is said below, a deep level stays put while those edges move, so its depth changes by that edge's shift.", "At a charge of +1, its 2 nearest Si (at first 2.26 Å away) move about 0.15 Å inwards, and its 2 nearest Zn (at first 2.36 Å away) move about 0.35 Å outwards. At a charge of 0, with one unpaired electron and 54% of the atoms' spin on two Si, its 2 nearest Si (at first 2.26 Å away) move about 0.2 Å inwards, and its 2 nearest Zn (at first 2.36 Å away) move about 0.25 Å outwards. At a charge of −1, one Zn atom nearby moves 1.2 Å towards the site, and then has 2 Si at 2.53 to 2.75 Å and 3 P at 2.56 to 3.06 Å.", "At a charge of +3 it or the atoms near it can rearrange, but the best such structure that was found misses being stable by 0.20 eV where it comes nearest: its 2 nearest Si (at first 2.26 Å away) move about 0.55 Å outwards, and its 2 nearest Zn (at first 2.36 Å away) move about 0.45 Å outwards.", "At a charge of +1 the defect can capture an electron from the conduction-band bottom, which frees 1.02 eV. The atoms then move, by 2.4 amu^½ Å in mass-weighted distance, and give 0.23 eV to phonons, so the emission peaks at 0.79 eV. Of that relaxation, 0.03 eV is the correction for the cell's size, mostly for the ions' polarisation beyond it. The motion and its forces are only those within the cell. By the forces that set off that motion, the phonons' mean energy is 32 meV, and so the Huang–Rhys factor is 7.2. That makes the band 0.21 eV wide at half its height in the cold, and 0.28 eV at 300 K. The two states' parabolas cross 0.66 eV up, which is the classical barrier to capture without light. Any error in HSE06's gap passes into these energies. Stiff modes rule the phonons' mean energy, so the Huang–Rhys factor is a lower bound. In our tests in GaN, this method's emission peaks were 0.15 to 0.9 eV too low.", "Not every starting structure settled in the search for a distortion that traps an electron at a charge of +3, so a lower state at a charge of +2 may have been missed.", "The size correction reaches 2.1 eV, so the energy at a charge of −3 is less sure. Only the nearest neighbours are listed, so longer bonds may be left out."]}, "run_times": {"this_property": ["Our DFT code, r²SCAN single point (8 atoms, 75 k-points): 4 s on 4 vCPUs (AMD EPYC).", "Our DFT code, HSE06 single point with band energies (8 atoms, 75 k-points, bands at 2 k-points): 25 s on 16 vCPUs (AMD EPYC).", "Our DFT code, r²SCAN single point with band energies (8 atoms, 147 k-points, bands at 4 k-points): 4 s on 4 vCPUs (AMD EPYC).", "Our DFT code, r²SCAN DFPT Γ-point phonons, permittivity and Born charges with their ground state (8 atoms, 5×5×5 k-mesh, further k-points of its own for the field's response): 18 s on 16 vCPUs (AMD EPYC).", "pydefect, finite-size charge corrections, 26 runs: 2 to 3 s each on 4 vCPUs, summing to 59 s.", "Its runs, timed or not, include those on the perfect crystal, and any on an element, but not those behind its hull of competing phases."]}}